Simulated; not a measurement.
{"formula": "TaMnRhGa", "space_group": "F-43m", "property": "spin–orbit splittings at the band edges", "method": {"name": "r²SCAN with spin–orbit coupling", "program": "dft", "known_error": "In our tests on 11 semiconductors with no atom heavier than tellurium, r²SCAN's split-off energies were typically 5% under the measured ones (in Carrier and Wei, arXiv:cond-mat/0403409), while its gaps are usually too narrow, and its spin splittings have had only one test against measurement (Sakano et al., arXiv:1205.3005)."}, "notes": ["The bands, and so the gap, were made self-consistent with spin–orbit coupling, with no atom moved.", "The remaining notes are on the crystal's structure and ground state.", "In an intermetallic compound, boride, carbide or silicide of a transition metal, the gap in r²SCAN can be too wide as well as too narrow."], "caution": "Some of these results are doubtful; see the notes after them.", "values": {"r²SCAN_gap_without_the_coupling_eV": 0.23, "r²SCAN_gap_with_the_coupling_eV": 0.15, "valence_top_at": "Γ", "conduction_bottom_at": "X", "valence_split_off_energy_eV": 0.07, "valence_spin_splitting_meV": 0, "valence_spin_splitting_coefficient_α_eV_Å": "under 0.05", "conduction_spin_splitting_meV": 0, "conduction_spin_splitting_coefficient_α_eV_Å": "under 0.05"}, "structure": {"cell": {"a": 6.056}, "sites": [["Ta", "4a", 0, 0, 0], ["Mn", "4c", 0.25, 0.25, 0.25], ["Rh", "4d", 0.75, 0.75, 0.75], ["Ga", "4b", 0.5, 0.5, 0.5]], "relaxed_in": "r²SCAN", "starting_structure": "a calculated one from the Open Quantum Materials Database"}, "ground_state": {"method": "r²SCAN", "program": "dft", "energy_above_hull_meV_per_atom": 89, "magnetic_order": "none"}, "notes_on_the_results": {"notes": ["In so narrow a gap the coupling may have inverted the bands, which this calculation doesn't check.", "Without the coupling, the valence edge at Γ is a threefold level. With it, the edge there is twofold, counting spins, and a fourfold level lies 70 meV lower, which is the split-off energy. The coupling has the reverse of its sign in p orbitals, so papers often give this energy a minus sign.", "Without the coupling, the conduction edge isn't a threefold level that lies clear of the other bands, so it gets no split-off energy.", "Spins at the valence edge: the band's two branches lie within 1 meV of each other. Near Γ they have no splitting that is linear in k, or one with a coefficient under 0.05 eV Å.", "Spins at the conduction edge: the band's two branches lie within 1 meV of each other. Near X they have no splitting that is linear in k, or one with a coefficient under 0.05 eV Å. The fit gives about 0.039, which is too small to be resolved here."]}, "run_times": {"this_property": ["r²SCAN+SOC single point with band energies (4 atoms, 7×7×7 k-mesh, with a search for the band edges over many further k-points): 11 s on 4 vCPUs (AMD EPYC)."]}}